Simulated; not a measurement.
{"title": "GeH₂(g) + Cl* → GeH₂Cl*, at a surface Ge atom on Cl-covered Ge(001)-2×1", "sort": "insertion in a surface bond", "process": "epitaxy on Ge from the vapour, or its doping, pretreatment or contamination", "equation": "GeH₂(g) + Cl* → GeH₂Cl*", "surface": "Cl-covered Ge(001)-2×1: rows of dimers, eight to a cell. Each dangling bond bears Cl. The site is a surface Ge atom. In the equation, * marks a group on the surface.", "molecules": ["germylene"], "series": [{"series": "insertion in a surface bond, as the reaction changes (crystal: Ge; face: (001)-2×1; cover of the other sites: Cl; at a surface Ge atom)", "what_changes": "the reaction", "here": "GeH₂(g) + Cl* → GeH₂Cl*"}, {"series": "insertion in a surface bond, as the crystal changes (reaction: GeH₂(g) + Cl* → GeH₂Cl*; face: (001)-2×1; cover of the other sites: Cl)", "what_changes": "the crystal", "here": "Ge, at a surface Ge atom"}, {"series": "insertion in a surface bond, as the face changes (reaction: GeH₂(g) + Cl* → GeH₂Cl*; crystal: Ge; cover of the other sites: Cl; at a surface Ge atom)", "what_changes": "the face", "here": "(001)-2×1"}, {"series": "insertion in a surface bond, as the site's atoms change (reaction: GeH₂(g) + Cl* → GeH₂Cl*; crystal: Ge; face: (001)-2×1; cover of the other sites: Cl)", "what_changes": "the site's atoms", "here": "at a surface Ge atom"}], "method": {"slab": "The slab has 7 atomic layers, and was built at the bulk's r²SCAN+rVV10 lattice constants. Its lowest two layers are held, as is the underside's ending of H. The top's reconstruction and cover were chosen, and weren't tested against others. For this record DFT relaxed all but the 64 held atoms of the slab's 160 (Ge₁₁₂H₃₂Cl₁₆), in a periodic cell of 16.00 by 16.00 Å at 90° (2.56 nm²) that is 25 Å high.", "dft": "Plane-wave PAW DFT in our DFT code, with a cutoff of 510 eV (around which the plane waves fade out), the single k-point (0.25, 0.25), Gaussian smearing of 0.02 eV and a dipole correction. Each gas is one molecule in a box, at the same cutoff. Structures were converged on r²SCAN+rVV10's own forces, to 0.03 eV/Å unless a doubt says otherwise, by our optimiser, in which a learned potential only chooses the next point. Each energy is then a single point with a search for lower electronic states, magnetic ones included. The values in HSE06-D3(BJ), rev-vdW-DF2, RPBE and ωB97M-V are such single points on r²SCAN+rVV10's structures, and not those methods' own minima or saddles. RPBE has no dispersion term, so can put a state that dispersion binds, as it does a large adsorbed molecule, far too high.", "search": "Paths were searched with the potential PET-MAD (PET-MAD-S 1.6, learned from r²SCAN without spin), with D3(BJ) added. From 1 choice of reacting atoms it relaxed 118 poses with the bonds half made, tried to climb from 12 of them to saddles, and drove the bonds from 10 other starts, and found 9 paths, repeats included. 3 of the lowest paths were then tried in DFT. The record gives one that runs downhill from the gas if there is one, and otherwise the lowest, preferring those without side reactions. Each saddle has a negative curvature in DFT, and was followed down on both sides. A lower path, or another reaction altogether, may exist. Any barrier between the gas and the path's start wasn't searched for in DFT.", "zero_point_terms": "They are harmonic, from the vibrations of 8 atoms at and around the reacting bonds, with all the others held. Each is for r²SCAN+rVV10's own states, and needn't suit a method whose value is between others. ", "warnings": "The optimiser's points go through the program's interface for dynamics, which can warn of a trajectory's energy whenever the search jumps to an unrelated structure. A real change of electronic state at a given structure shows against its single point, and is then listed as a doubt."}, "known_errors": ["This sort of step hasn't been checked against measurements. Where 17 of our saddles' energies from the gas were set against experiments, mostly for small molecules on silicon and metals, r²SCAN+rVV10 was off by 0.38 eV on average (70% of their mean size), and too low in 16. On the same structures the error was 0.30 eV (55%) in rev-vdW-DF2, 0.28 eV (51%) in RPBE.", "In 94 random steps of this kind, a second search with two to four times the tries found a path more than 0.1 eV lower, or one with no barrier, in 6, where barriers averaged 1.0 eV. Six slower ones hadn't ended, and neither search can find a mechanism that wasn't among its routes.", "On our structures, mostly of non-metals, VASP's single points repeated 133 of r²SCAN+rVV10's barriers to 0.008 eV on average (1% of their mean size), and 159 reaction energies to 0.012 eV (1%). A finer k-mesh moved such values by under 0.01 eV on average (under 1%), and by 0.17 eV at most.", "Energies are electronic ones, extrapolated to no smearing, with no zero-point, thermal or entropy terms and no spin–orbit coupling. They hold for this slab and coverage, and the slab's size wasn't varied for this case."], "doubts": ["Some of these results are doubtful; see the notes after them."], "reacting_bonds": {"site_and_mechanism": "the Ge atom enters the Ge–Cl bond", "bonds_to_form": ["Ge161–Ge11", "Ge161–Cl159"], "bonds_to_break": ["Ge11–Cl159"]}, "outcome": "Two saddles were found on the path.", "values": [{"quantity": "barrier", "definition": "The energy of saddle 2 less that of intermediate 1. It's the path's largest rise from a minimum to a later saddle. In ωB97M-V, another of the path's saddles or minima gives a larger value, which is the one given.", "eV": {"r²SCAN+rVV10": 0.02, "HSE06-D3(BJ)": 0.02, "rev-vdW-DF2": 0.03, "RPBE": 0.02, "ωB97M-V": 0.06}, "agreement": "The slab's 4 methods with dispersion span 0.04 eV.", "zero_point_term_to_add_eV": {"r²SCAN+rVV10": 0.0}}, {"quantity": "saddle's energy from the gas", "definition": "The energy of saddle 1 less that of the reactants apart. It's negative where the saddle lies below the gas's level.", "eV": {"r²SCAN+rVV10": -0.71, "HSE06-D3(BJ)": -0.71, "rev-vdW-DF2": -0.64, "RPBE": 0.11, "ωB97M-V": -0.48}, "agreement": "The slab's 4 methods with dispersion agree on the sign, and span 0.23 eV, or 32% of r²SCAN+rVV10's value. RPBE, without dispersion, has the opposite sign to r²SCAN+rVV10.", "zero_point_term_to_add_eV": {"r²SCAN+rVV10": 0.11}}, {"quantity": "reverse barrier", "definition": "The energy of saddle 1 less that of the path's end. It's the largest such rise on the way back from the path's end.", "eV": {"r²SCAN+rVV10": 1.67, "HSE06-D3(BJ)": 1.69, "rev-vdW-DF2": 1.41, "RPBE": 1.71, "ωB97M-V": 1.7}, "agreement": "The slab's 4 methods with dispersion span 0.29 eV, or 17% of r²SCAN+rVV10's value.", "zero_point_term_to_add_eV": {"r²SCAN+rVV10": -0.05}}, {"quantity": "largest rise", "definition": "Each method's own largest rise from one state to a later one, between the reactants and the products, among the states that it calculated. In r²SCAN+rVV10 it's from intermediate 1 to saddle 2.", "eV": {"r²SCAN+rVV10": 0.02, "HSE06-D3(BJ)": 0.03, "rev-vdW-DF2": 0.03, "RPBE": 0.11, "ωB97M-V": 0.06}, "agreement": "The slab's 4 methods with dispersion span 0.04 eV.", "zero_point_term_to_add_eV": {"r²SCAN+rVV10": 0.0}}, {"quantity": "adsorption energy", "definition": "The energy of intermediate 1 less that of the reactants apart. It's negative where the gas binds. In that state Ge11–Ge161 formed already, though none of the step's bonds has parted. Only places near the reacting sites were searched.", "eV": {"r²SCAN+rVV10": -1.45, "HSE06-D3(BJ)": -1.45, "rev-vdW-DF2": -1.3, "RPBE": -0.5, "ωB97M-V": -1.21}, "agreement": "The slab's 4 methods with dispersion agree on the sign, and span 0.24 eV, or 17% of r²SCAN+rVV10's value. RPBE, without dispersion, has the same sign as r²SCAN+rVV10.", "zero_point_term_to_add_eV": {"r²SCAN+rVV10": 0.14}}, {"quantity": "reaction energy", "definition": "The energy of the path's end less that of the reactants apart. It's negative where the step releases energy. The product is the minimum in which this path ends, and may not be the lowest.", "eV": {"r²SCAN+rVV10": -2.38, "HSE06-D3(BJ)": -2.39, "rev-vdW-DF2": -2.05, "RPBE": -1.6, "ωB97M-V": -2.17}, "agreement": "The slab's 4 methods with dispersion agree on the sign, and span 0.34 eV, or 14% of r²SCAN+rVV10's value. RPBE, without dispersion, has the same sign as r²SCAN+rVV10.", "zero_point_term_to_add_eV": {"r²SCAN+rVV10": 0.16}}], "rate_constants": {"about": "log₁₀ of rates in s⁻¹ over one saddle at one site, by harmonic transition-state theory. Each takes its method's energies, and r²SCAN+rVV10's quantum vibrations of the atoms that the zero-point terms cover, with those under 50 cm⁻¹ raised to that. The spread is that of the methods with dispersion. It isn't the whole error, since tunnelling, other paths, anharmonic motion and the other atoms' entropy are left out. None is given where a barrier is too low for the theory, or from a molecule that the method binds by under 3kT. They haven't been checked against measurements, and aren't rates of growth or etching.", "tables": [{"of": "From the gas over saddle 1. It's for a free site and an ideal gas at 1 Torr, and holds while adsorbed molecules mostly desorb again. None is given where they would mostly fill the site.", "rates": [{"celsius": 300, "log10_per_second": {"r²SCAN+rVV10": null, "HSE06-D3(BJ)": null, "rev-vdW-DF2": null, "RPBE": -0.5, "ωB97M-V": 4.7}}, {"celsius": 400, "log10_per_second": {"r²SCAN+rVV10": null, "HSE06-D3(BJ)": null, "rev-vdW-DF2": null, "RPBE": -0.1, "ωB97M-V": 4.2}}, {"celsius": 500, "log10_per_second": {"r²SCAN+rVV10": null, "HSE06-D3(BJ)": null, "rev-vdW-DF2": null, "RPBE": 0.1, "ωB97M-V": 3.9}}]}, {"of": "Backwards from the path's end over saddle 1.", "rates": [{"celsius": 300, "log10_per_second": {"r²SCAN+rVV10": -1.5, "HSE06-D3(BJ)": -1.7, "rev-vdW-DF2": 0.8, "RPBE": -1.9, "ωB97M-V": -1.7}, "spread_in_decades": 2.5}, {"celsius": 400, "log10_per_second": {"r²SCAN+rVV10": 0.6, "HSE06-D3(BJ)": 0.5, "rev-vdW-DF2": 2.6, "RPBE": 0.3, "ωB97M-V": 0.4}, "spread_in_decades": 2.2}, {"celsius": 500, "log10_per_second": {"r²SCAN+rVV10": 2.2, "HSE06-D3(BJ)": 2.1, "rev-vdW-DF2": 3.9, "RPBE": 2.0, "ωB97M-V": 2.1}, "spread_in_decades": 1.8}]}]}, "states": {"about": "All of these are r²SCAN+rVV10's, unless a key names another method. An atom's number is its place in the cell, and a bonded neighbour is any atom within about 1.3 times the sum of the covalent radii, which at a saddle can be a mere contact. Energies count from the surface before the step, with any arriving gas far away. An imaginary wavenumber is from DFT's curvature along a direction that the optimiser's model gave, so its size is a lower limit. Stiff vibrations are the harmonic ones above 1300 cm⁻¹, of the atoms around the reacting bonds alone. Bader's charges are left out where their basins were doubtful, and on a slab with covalent bonds between like atoms, where their signs can mislead. Löwdin's are on another scale, and are too positive by the electrons that their orbitals miss, as their mean shows. A slab's gap and edges are those of the whole thin slab at its k-points, surface states and underside included, so they aren't the material's own. Those points omit Γ, so they can overstate even the slab's gap, and serve only to compare states. Where a molecule has no bound empty level, its LUMO is a state of its box. The dipole is the whole cell's, and is positive where its positive end is on top.", "in_order": [{"state": "the surface before the step", "is": "a minimum", "lengths_Å": {"Ge11–Cl159": 2.15}, "bonded_neighbours_Å": {"Ge11": "Cl159 2.15, Ge23 2.45, Ge27 2.45, Ge12 2.52", "Cl159": "Ge11 2.15"}, "loewdin_charges_e": {"Ge11": 0.32, "Cl159": -0.19, "mean of all atoms": 0.03}, "gap_eV": {"r²SCAN+rVV10": 1.75, "HSE06-D3(BJ)": 2.15}, "band_edges_from_the_vacuum_eV": {"r²SCAN+rVV10": {"highest_filled": -6.6, "lowest_empty": -4.85}, "HSE06-D3(BJ)": {"highest_filled": -6.86, "lowest_empty": -4.71}}, "dipole_e_Å": -2.05}, {"state": "the arriving gas", "is": "a molecule of GeH₂", "stiff_vibrations_per_cm": [1905, 1916], "bonded_neighbours_Å": {"Ge161": "H162 1.59, H163 1.59"}, "loewdin_charges_e": {"Ge161": 0.25, "mean of all atoms": 0.04}, "homo_lumo_gap_eV": {"r²SCAN+rVV10": 2.47, "HSE06-D3(BJ)": 3.18}}, {"state": "the path's start", "is": "a minimum", "energy_eV": -0.72, "lengths_Å": {"Ge161–Ge11": 3.43, "Ge161–Cl159": 3.51, "Ge11–Cl159": 2.16}, "stiff_vibrations_per_cm": [2016, 2039], "bonded_neighbours_Å": {"Ge11": "Cl159 2.16, Ge27 2.43, Ge23 2.44, Ge12 2.53", "Cl159": "Ge11 2.16", "Ge161": "H162 1.55, H163 1.55, Cl157 2.74"}, "loewdin_charges_e": {"Ge11": 0.32, "Cl159": -0.2, "Ge161": 0.11, "mean of all atoms": 0.03}, "gap_eV": {"r²SCAN+rVV10": 1.45, "HSE06-D3(BJ)": 1.85}, "dipole_e_Å": -1.95, "other_bonds_since_the_reactants": "Cl157–Ge161 formed"}, {"state": "saddle 1", "is": "a saddle", "energy_eV": -0.71, "lengths_Å": {"Ge161–Ge11": 3.14, "Ge161–Cl159": 3.39, "Ge11–Cl159": 2.18}, "angles_deg": {"Cl159–Ge11–Ge161": 77, "Ge11–Cl159–Ge161": 64}, "imaginary_wavenumber_per_cm": 46, "stiff_vibrations_per_cm": [2021, 2054], "bonded_neighbours_Å": {"Ge11": "Cl159 2.18, Ge27 2.43, Ge23 2.47, Ge12 2.53", "Cl159": "Ge11 2.18", "Ge161": "H162 1.55, H163 1.55, Cl157 2.71"}, "loewdin_charges_e": {"Ge11": 0.32, "Cl159": -0.21, "Ge161": 0.14, "mean of all atoms": 0.03}, "gap_eV": {"r²SCAN+rVV10": 1.44, "HSE06-D3(BJ)": 1.83}, "dipole_e_Å": -1.92, "other_bonds_since_the_reactants": "Cl157–Ge161 formed"}, {"state": "intermediate 1", "is": "a minimum", "energy_eV": -1.45, "lengths_Å": {"Ge161–Ge11": 2.43, "Ge161–Cl159": 3.19, "Ge11–Cl159": 2.36}, "stiff_vibrations_per_cm": [2142, 2181], "bonded_neighbours_Å": {"Ge11": "Cl159 2.36, Ge161 2.43, Ge27 2.44, Ge23 2.44, Ge12 2.68", "Cl159": "Ge11 2.36", "Ge161": "H163 1.52, H162 1.52, Cl160 2.32, Ge11 2.43"}, "loewdin_charges_e": {"Ge11": 0.2, "Cl159": -0.37, "Ge161": 0.51, "mean of all atoms": 0.03}, "gap_eV": {"r²SCAN+rVV10": 1.69, "HSE06-D3(BJ)": 2.08}, "dipole_e_Å": -1.64, "other_bonds_since_the_reactants": "Cl160–Ge161 formed"}, {"state": "saddle 2", "is": "a saddle", "energy_eV": -1.43, "lengths_Å": {"Ge161–Ge11": 2.39, "Ge161–Cl159": 2.86, "Ge11–Cl159": 2.47}, "angles_deg": {"Cl159–Ge11–Ge161": 72, "Ge11–Cl159–Ge161": 53}, "imaginary_wavenumber_per_cm": 83, "stiff_vibrations_per_cm": [2151, 2193], "bonded_neighbours_Å": {"Ge11": "Ge161 2.39, Ge23 2.43, Ge27 2.43, Ge12 2.60, Cl159 2.47", "Cl159": "Ge11 2.47", "Ge161": "H162 1.52, H163 1.52, Ge11 2.39, Cl160 2.44"}, "loewdin_charges_e": {"Ge11": 0.17, "Cl159": -0.39, "Ge161": 0.51, "mean of all atoms": 0.03}, "gap_eV": {"r²SCAN+rVV10": 1.69, "HSE06-D3(BJ)": 2.09}, "dipole_e_Å": -1.69, "other_bonds_since_the_reactants": "Cl160–Ge161 formed"}, {"state": "the path's end", "is": "a minimum", "energy_eV": -2.38, "lengths_Å": {"Ge161–Ge11": 2.45, "Ge161–Cl159": 2.14, "Ge11–Cl159": 3.8}, "stiff_vibrations_per_cm": [2144, 2173], "bonded_neighbours_Å": {"Ge11": "Ge161 2.45, Ge27 2.46, Ge23 2.46, Ge12 2.51", "Cl159": "Ge161 2.14", "Ge161": "H162 1.52, H163 1.52, Cl159 2.14, Ge11 2.45"}, "loewdin_charges_e": {"Ge11": -0.01, "Cl159": -0.24, "Ge161": 0.55, "mean of all atoms": 0.03}, "gap_eV": {"r²SCAN+rVV10": 1.75, "HSE06-D3(BJ)": 2.15}, "dipole_e_Å": -1.93}]}, "structures": {"about": "Positions in Å of the reacting groups and the atoms that hold them, with the vacuum along +z. The slab is periodic in its plane, so two bonded atoms may be printed a cell apart. The minima and saddles are r²SCAN+rVV10's.", "the path's start": "Ge11 8.64 7.98 15.31; Ge12 11.17 7.99 15.38; Ge23 8.10 5.98 14.02; Ge27 8.10 10.03 14.11; Cl157 8.12 12.03 17.47; Cl159 7.41 7.70 17.06; Cl160 11.87 7.97 17.48; Ge161 9.96 10.01 17.74; H162 10.81 10.84 18.74; H163 9.12 9.21 18.77", "saddle 1": "Ge11 8.66 8.06 15.38; Ge12 11.18 7.96 15.36; Ge23 8.11 6.05 14.06; Ge27 8.09 10.03 14.09; Cl157 8.04 11.95 17.43; Cl159 7.27 7.65 17.02; Cl160 11.82 7.99 17.47; Ge161 9.74 9.85 17.71; H162 10.68 10.79 18.51; H163 9.00 9.16 18.89", "saddle 2": "Ge11 8.49 8.00 15.35; Ge12 11.09 8.00 15.13; Ge23 8.09 5.99 14.05; Ge27 8.09 10.01 14.05; Cl157 7.99 11.98 17.34; Cl159 6.30 8.02 16.49; Cl160 11.32 8.00 17.48; Ge161 8.89 8.00 17.71; H162 8.71 9.29 18.50; H163 8.70 6.73 18.51", "the path's end": "Ge11 8.77 8.01 15.46; Ge12 11.28 8.00 15.25; Ge23 8.11 6.05 14.12; Ge27 8.12 9.96 14.11; Cl157 8.00 11.98 17.35; Cl159 6.72 8.45 18.63; Cl160 12.15 7.97 17.24; Ge161 8.71 8.14 17.90; H162 9.52 9.37 18.29; H163 9.23 6.83 18.48"}, "notes_on_the_results": {"doubts": ["One of the potential's lowest adsorbed complexes reacted as DFT relaxed it, by this step or another, so there may be a way with no barrier, or a deeper well before the saddle."]}, "run_times": ["relaxations with the learned potential PET-MAD and D3(BJ) (160 atoms): 22 s on 8 vCPUs (AMD EPYC).", "search for the step's paths with the learned potential PET-MAD and D3(BJ) (163 atoms): 3,268 s on 16 vCPUs (AMD EPYC).", "r²SCAN+rVV10 relaxation in our DFT code, with the learned potential PET-MAD choosing the steps, 4 runs (160 to 163 atoms): 155 to 954 s each on 16 vCPUs (AMD EPYC, Intel Xeon).", "r²SCAN+rVV10 single point in our DFT code, with a search for lower electronic states, 9 runs (160 to 163 atoms): 283 to 1,561 s each on 16 vCPUs (AMD EPYC, Intel Xeon, Intel Xeon 6975P-C).", "r²SCAN+rVV10 relaxation of a molecule in our DFT code, with the learned potential PET-MAD choosing the steps (3 atoms): 18 s on 8 vCPUs (AMD EPYC).", "r²SCAN+rVV10 single point of a molecule in our DFT code, with a search for lower electronic states (3 atoms): 21 s on 8 vCPUs (AMD EPYC).", "r²SCAN+rVV10 search for saddles and their ends in our DFT code, with the learned potential PET-MAD choosing the steps (163 atoms): 4,124 s on 16 vCPUs (AMD EPYC).", "rev-vdW-DF2 single point of a molecule in our DFT code, with a search for lower electronic states (3 atoms): 18 s on 8 vCPUs (AMD EPYC).", "RPBE single point of a molecule in our DFT code, with a search for lower electronic states (3 atoms): 14 s on 8 vCPUs (AMD EPYC).", "HSE06-D3(BJ) single point of a molecule in our DFT code, with a search for lower electronic states (3 atoms): 18 s on 8 vCPUs (AMD EPYC).", "ωB97M-V single point of a molecule in our DFT code, with a search for lower electronic states (3 atoms): 42 s on 8 vCPUs (AMD EPYC).", "rev-vdW-DF2 single point in our DFT code, with a search for lower electronic states (160 atoms): 180 s on 16 vCPUs (AMD EPYC).", "RPBE single point in our DFT code, with a search for lower electronic states (160 atoms): 200 s on 16 vCPUs (AMD EPYC).", "HSE06-D3(BJ) single point in our DFT code, with a search for lower electronic states (160 atoms): 40 s on one H100.", "ωB97M-V single point in our DFT code, with a search for lower electronic states (160 atoms): 109 s on one H100.", "rev-vdW-DF2 single points on 5 structures in our DFT code, with a search for lower electronic states (163 atoms): 1,213 s on 16 vCPUs (AMD EPYC).", "RPBE single points on 5 structures in our DFT code, with a search for lower electronic states (163 atoms): 1,221 s on 16 vCPUs (AMD EPYC).", "HSE06-D3(BJ) single points on 5 structures in our DFT code, with a search for lower electronic states (163 atoms): 188 s on one H100.", "ωB97M-V single points on 5 structures in our DFT code, with a search for lower electronic states (163 atoms): 575 s on one H100.", "r²SCAN+rVV10 force constants by finite differences in our DFT code, 6 runs (160 to 163 atoms): 1,217 to 3,808 s each on 16 vCPUs (AMD EPYC, Intel Xeon).", "r²SCAN+rVV10 force constants by finite differences in our DFT code (3 atoms): 59 s on 8 vCPUs (Intel Xeon)."]}